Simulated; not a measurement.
{"formula": "MnZn15", "space_group": "P-6m2", "property": "plasma frequency and Fermi velocity", "method": {"name": "r²SCAN", "program": "The DFT code and BoltzTraP2 26.3.1", "known_error": "In our tests on 28 metals, its plasma frequencies missed the measured ones by 13% in the median and were mostly too high, most of all in the magnets Fe and FeSn, at 1.7 and 2.6 times the measured."}, "notes": ["BoltzTraP2 interpolated the bands from 1188 irreducible k-points. The sums over the Fermi surface are at 300 K, without spin–orbit coupling. The plasma frequency is Drude's, unscreened. All electrons are taken to have one mean free path λ, which isn't calculated. Correlations that make electrons heavier are left out.", "These are the figures of the magnetic order that is given, and can change much with that order.", "The remaining notes are on the crystal's structure and ground state.", "r²SCAN can give a metal moments that are too large, or that the real one lacks, and can choose the wrong order."], "structure": {"cell": {"a": 5.502, "c": 8.575}, "sites": [["Mn", "1a", 0, 0, 0], ["Zn", "1b", 0, 0, 0.5], ["Zn", "2h", "1/3", "2/3", 0.2492], ["Zn", "3j", 0.5015, 0.4985, 0], ["Zn", "3k", 0.5, 0.5, 0.5], ["Zn", "6n", 0.8347, 0.1653, 0.2497]], "relaxed_in": "r²SCAN", "starting_structure": "a calculated one from the Alexandria database"}, "values": {"plasma_frequency_eV": 5.92, "rms_fermi_velocity_1e5_m_per_s": 9.74, "resistivity_times_mean_free_path_1e-16_ohm_m2": 15.0, "lowest_plasma_frequency_eV": 5.69, "highest_plasma_frequency_eV": 6.03, "resistivity_times_mean_free_path_along_best_axis_1e-16_ohm_m2": 14.1, "resistivity_times_mean_free_path_along_worst_axis_1e-16_ohm_m2": 17.0, "spin_polarisation_of_current_percent": 34}, "ground_state": {"method": "r²SCAN", "program": "dft", "energy_above_hull_meV_per_atom": 7, "magnetic_order": "ferromagnetic"}, "notes_on_the_results": {"notes": ["The plasma frequency is 6.03 eV in the ab plane and 5.69 along c, with a root mean square of 5.92.", "The resistivity times λ is 14.1 × 10⁻¹⁶ Ω m² in the ab plane and 17.0 along c, with a harmonic mean of 15.0.", "The mean plasma frequency is 4.84 eV for the majority spin and 3.41 eV for the minority spin, which add in squares. In these sums the two spins have 0.09 and 0.11 states per eV and atom, with root-mean-square velocities of 11.9 and 7.55 × 10⁵ m/s. With one relaxation time, the current's spin polarisation is 34%, in favour of the majority spin."]}, "run_times": {"this_property": ["r²SCAN single point with band energies, 10 runs (16 atoms, 1,152 k-points, spin-polarised): from 37 s (bands at 48 k-points) to 2.8 min (bands at 320 k-points) on 16 vCPUs (AMD EPYC), summing to 18 min.", "BoltzTraP2, band interpolation and Boltzmann transport, 5 runs (16 atoms): from 28 s (18 bands, 48 irreducible k-points) to 45 s (19 bands, 1,188 irreducible k-points) on 4 vCPUs (Intel Xeon), summing to 2.9 min.", "Together these used 5.0 vCPU-hours."]}}